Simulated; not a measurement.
{"formula": "TiSb2", "space_group": "I4/mcm", "property": "Seebeck coefficient against doping and temperature", "of": {"carriers": "electrons"}, "method": {"name": "Boltzmann equation at a constant relaxation time, on r²SCAN's bands with spin–orbit coupling", "program": "The DFT code and BoltzTraP2 26.3.1", "known_error": "In our tests on six undoped semimetals at 300 K, it had the wrong sign in four, and missed the measured coefficients by 9 to 177 μV/K. In later tests with the DFT code on ScAs and WSi₂, whose bands overlap by over 1 eV, it had the right signs, and missed their small coefficients by up to 7 μV/K. Our only test on a doped crystal whose bands overlap by over 0.1 eV in r²SCAN was Cu₃SbSe₄, which is really a semiconductor, and there it missed measured coefficients by up to 340 μV/K."}, "notes": ["Each mass is that of one parabolic band with as many electrons and the same conductivity or Seebeck coefficient. Those are of the electrons alone, and count the undoped crystal's own among them.", "The values without an axis are for grains of all orientations side by side.", "While one sign of carrier conducts, the coefficient depends on how the relaxation time changes with energy, and not on its length. The second set of values has scattering in proportion to the density of states, which in doped crystals missed measurements by more, nearly always falling short, and sometimes had the wrong sign. Among undoped semimetals it had the measured sign in CoSi, NbP, NbAs, TaAs and ScAs, but on r²SCAN's bands not in Fe₂VAl.", "Doping only moves the Fermi level in the static crystal's bands, which is crude at 10²¹ per cm³. Phonon drag and polarons are left out, and whether the crystal can be so doped or so heated isn't calculated."], "caution": "Some of these results are doubtful; see the notes after them.", "structure": {"cell": {"a": 6.695, "c": 5.804}, "sites": [["Ti", "4a", 0, 0, 0.25], ["Sb", "8h", 0.1518, 0.6518, 0]], "relaxed_in": "r²SCAN", "starting_structure": "a measured one from the Crystallography Open Database"}, "values": {"net_doping_per_cm3": [1e+18, 1e+19, 1e+20, 1e+21], "seebeck_coefficient_microvolt_per_K": {"300 K": [-22, -22, -24, -31], "600 K": [-27, -27, -32, -54], "900 K": [-14, -15, -20, -56]}, "seebeck_coefficient_with_scattering_by_density_of_states_microvolt_per_K": {"300 K": [9, 9, 13, 29], "600 K": [18, 18, 20, 26], "900 K": [21, 21, 21, 20]}, "seebeck_coefficient_by_axis_microvolt_per_K": {"a": {"300 K": [-10, -11, -14, -30], "600 K": [-14, -15, -19, -47], "900 K": [-9, -9, -14, -47]}, "c": {"300 K": [-41, -41, -40, -33], "600 K": [-50, -50, -54, -65], "900 K": [-23, -24, -30, -69]}}, "conductivity_over_relaxation_time_1e18_per_ohm_m_s": {"300 K": [48, 48, 50, 67], "600 K": [52, 52, 53, 68], "900 K": [62, 62, 62, 72]}, "conductivity_over_relaxation_time_by_axis_1e18_per_ohm_m_s": {"a": {"300 K": [46, 46, 47, 59], "600 K": [51, 51, 51, 61], "900 K": [59, 59, 59, 66]}, "c": {"300 K": [53, 53, 57, 83], "600 K": [56, 56, 58, 81], "900 K": [68, 68, 69, 84]}}, "undoped_seebeck_coefficient_microvolt_per_K": {"300 K": -22, "600 K": -27, "900 K": -14}, "undoped_seebeck_coefficient_with_scattering_by_density_of_states_microvolt_per_K": {"300 K": 9, "600 K": 18, "900 K": 21}, "undoped_seebeck_coefficient_by_axis_microvolt_per_K": {"a": {"300 K": -10, "600 K": -14, "900 K": -9}, "c": {"300 K": -41, "600 K": -49, "900 K": -23}}, "undoped_conductivity_over_relaxation_time_1e18_per_ohm_m_s": {"300 K": 48, "600 K": 52, "900 K": 62}, "undoped_conductivity_over_relaxation_time_by_axis_1e18_per_ohm_m_s": {"a": {"300 K": 46, "600 K": 51, "900 K": 59}, "c": {"300 K": 53, "600 K": 55, "900 K": 68}}, "undoped_carriers_of_each_sign_per_cm3": {"300 K": 3.5e+20, "600 K": 4.7e+20, "900 K": 6.7e+20}, "fermi_level_above_the_conduction_band_bottom_eV": {"300 K": [0.16, 0.16, 0.17, 0.25], "600 K": [0.14, 0.14, 0.15, 0.23], "900 K": [0.13, 0.13, 0.13, 0.21]}, "conductivity_mass_in_electron_masses": {"300 K": [0.37, 0.37, 0.4, 0.66], "600 K": [0.5, 0.5, 0.52, 0.71], "900 K": [0.66, 0.66, 0.67, 0.8]}, "seebeck_mass_in_electron_masses": {"300 K": [1.0, 1.0, 1.1, 1.8], "600 K": [1.4, 1.4, 1.4, 2.0], "900 K": [1.8, 1.8, 1.8, 2.1]}, "highest_power_factor_over_relaxation_time_1e10_W_per_m_K2_s": {"300 K": 6.5, "600 K": 20, "900 K": 23}, "doping_at_that_power_factor_per_cm3": {"300 K": 1e+21, "600 K": 1e+21, "900 K": 1e+21}, "seebeck_coefficient_at_that_power_factor_microvolt_per_K": {"300 K": -31, "600 K": -54, "900 K": -56}, "overlap_of_these_bands_eV": 0.74}, "ground_state": {"method": "r²SCAN", "program": "dft", "energy_above_hull_meV_per_atom": 0, "magnetic_order": "none"}, "notes_on_the_results": {"notes": ["The undoped crystal's own electrons and holes change the coefficient by 10 μV/K or more up to 10²¹ per cm³ at 300 K, up to 10²¹ at 600 K and up to 10²¹ at 900 K, and the second set's often at heavier doping and lower temperature too. Those values hang on the overlap, and on giving electrons and holes the same relaxation time. HSE06 gives these bands no gap.", "The bands have an overlap of 0.74 eV, against an overlap of 0.72 eV without spin–orbit coupling. A narrow gap or an overlap can change much with the method, and these results with it.", "Within 0.3 eV of their bottom, the conduction bands have minima at a point near k = (0.5, 0.5, 0.38) (4 valleys) and at a point near k = (0.01, 0, 0.63) (2 valleys, 0.18 eV higher). Here k is in the reciprocal axes of the conventional cell. Valleys with a barrier of under 15 meV between them count as one.", "BoltzTraP2 interpolated the bands from 741 k-points that symmetry leaves distinct, and misses further points in and around the overlap by about 4 meV.", "If the real crystal has a gap, even HSE06 may leave it too narrow or closed, since the structure was relaxed without one, which can move the bonds that set it.", "The undoped values hang on the overlap, and the coefficient above all on the assumption that electrons and holes have the same relaxation time. At 300, 600 and 900 K the two sets disagree even in its sign, so the bands alone don't settle it.", "The highest power factor is sought among the dopings of 10¹⁷ to 10²¹ per cm³ that give the coefficient the carriers' own sign, and leave the Fermi level within 0.5 eV of the overlap. At 300, 600 and 900 K it is still rising at one of those limits. At 300, 600 and 900 K its coefficient is under 100 μV/K in size, so the carriers' own conduction of heat would leave a poor thermoelectric.", "The remaining notes are on the crystal's structure and ground state.", "Learned potentials relaxed some other structures of this formula and put them higher, and DFT didn't calculate them, so one may still be lower."]}, "run_times": {"this_property": ["r²SCAN+SOC single point with band energies, 4 runs (6 atoms, 360 k-points): from 15 s (bands at 40 k-points) to 22 s (bands at 251 k-points) on 16 vCPUs (AMD EPYC), summing to 78 s.", "BoltzTraP2, band interpolation and Boltzmann transport (6 atoms, 11 bands, 741 irreducible k-points): 28 s on 4 vCPUs (Intel Xeon).", "BoltzTraP2, band interpolation and search for valleys (6 atoms, 11 bands, 741 irreducible k-points): 22 s on 4 vCPUs (Intel Xeon).", "Together these used 24 vCPU-minutes."]}}